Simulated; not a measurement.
{"material": "amorphous TeO₂", "defect": "S in place of O", "method": "These results are calculated by density functional theory, in the hybrid HSE06 unless a key names another functional. The film is modelled by 6 periodic cells, with no surface, which were chosen from 8 for a low energy and a wide gap. First the learned potential PET-MAD-S 1.6 quenched them from the melt at about 50 K/ps, with springs to keep hot anions from pairing. r²SCAN then aged each by keeping whichever of over 100 local disturbances lowered it, and r²SCAN+rVV10 relaxed it to zero stress. Plain r²SCAN then relaxed its atoms once more. Each site is a random O atom of a cell. The film only relaxes about the defect, and isn't melted or annealed with it, so an impurity that was there during growth may be bonded otherwise. Our plane-wave PAW DFT code relaxed each charge at fixed volume and spin, first in r²SCAN (500 eV) from distorted starts and from the neighbouring charges' structures, and then in HSE06 (450 eV) from the best of those, at Γ. Spin–orbit coupling and zero-point motion are left out. Charged cells have Kumagai and Oba's correction, and vertical levels that of Gake et al., both in our own code, with the film's dielectric constants from perturbation theory in r²SCAN, at Γ in one to three of its cells.", "known_error": "In our tests, mostly on vacancies, H and main-group guests in oxides and nitrides, a site's thermodynamic level in HSE06 moved by 0.05 eV in VASP at the same structures (root mean square), by 0.2 in a cell four times as large, and by 0.2 with 60% more starts, which moved a mean of six sites by 0.1. Most hardly moved, and a few by 1 eV or more. Those starts moved HSE06's vertical levels by 0.4 eV, and formation energies in both HSE06 and r²SCAN by 0.2, apart from two sites in Si₃N₄. Where we compared them, HSE06's gaps of such cells lay from about 1.5 eV under measured ones (SiO₂ and AlN) to about 1 over (Nb₂O₅), so whether a level near an edge is in a real film's gap isn't settled.", "check_against_measurements": "In HSE06, eleven vertical levels in amorphous oxides were 0.9 eV from measured absorption, photoemission and detrapping energies (root mean square), which misses our bar of 0.6, though an absorption also has the attraction that these leave out. The error in a change was 1.2 eV, against 2.1 for predicting none. HSE06's thermodynamic levels in two silicate glasses failed against redox potentials in melts: under 80% of pairs were in order, and changes were worse than predicting none. A melt compensates each charge and these cells don't, and the errors follow the defect's charge, by about 1 eV for each unit.", "definitions": "A level is the Fermi level at which two relaxed charges are equal in energy, whatever barrier lies between them. A vertical level keeps the atoms of its first charge, and has no attraction between electron and hole. Each method's edges are its own highest filled and lowest empty levels of the same cell with nothing added. They can be tail states, and they and the film's own traps can lie on the miscoordinated atoms that a fast quench leaves. U is the level at which a charge gains an electron less that at which it loses one. It is given only at sites where every carrier is on or beside the defect, so its mean needn't be the difference of the mean levels. A carrier counts as spread if under about half of it lies in a sphere of 15 atoms' volume. So small a cell can't hold a shallow, hydrogen-like state. A state with no unpaired electron is spin-restricted. Each method has its own state of each charge, which is the lowest that it found, except that one with a spread carrier has to be 0.7 eV lower to count, and one with a carrier trapped elsewhere 0.5 eV. Charges that weren't tried can be lower, as the film itself can trap further carriers. A bond is any contact within 0.45 Å of the covalent radii's sum that no third atom bridges at over 80°. Formation energies have the Fermi level at the method's own valence edge, and exchange atoms with orthorhombic S₈ and O₂ molecules. They leave out what the glass itself gained, where undoing the defect shows a gain. An atom's spin or share is that in its Voronoi cell.", "charges_tried": ["+2", "+1", "0", "−1"], "site": "4 of 6", "place_angstrom": [2.31, -0.44, 7.22], "bonds_of_the_O_that_was_there_in_r2scan": "Te at 1.88, Te at 2.32, Te at 2.41 Å", "the_host_cells_atoms_by_number_of_bonds_in_r2scan": {"O": {"1": 3, "2": 59, "3": 6}, "Te": {"3": 8, "4": 15, "5": 11}}, "structure_before_relaxing_made_from_the_r2scan_host": {"lattice_angstrom": [[12.537, -0.058, 0.458], [-0.056, 11.544, 0.26], [0.458, 0.265, 11.559]], "positions_angstrom": {"O1": [10.78, 6.25, 7.0], "O2": [3.38, 7.62, 10.24], "O3": [12.35, 3.47, 6.59], "O4": [8.45, 5.75, 5.36], "O5": [10.99, 3.39, 11.59], "O6": [0.16, 9.71, 6.45], "O7": [2.92, 10.2, 11.82], "O8": [7.01, 1.0, 10.24], "O9": [11.35, 1.76, 4.79], "O10": [3.28, 4.28, 3.96], "O11": [6.28, 2.68, 6.14], "O12": [9.64, 2.76, 2.69], "O13": [7.9, 2.53, 0.79], "O14": [8.27, 0.73, 6.98], "O15": [9.73, 3.59, 6.33], "O16": [4.28, 2.74, 9.45], "O17": [11.48, 2.67, 8.94], "O18": [4.43, 6.4, 12.42], "O19": [1.34, 10.95, 2.54], "O20": [1.52, 6.46, 3.62], "O21": [1.85, 5.16, 6.07], "O22": [5.46, 1.57, 0.75], "O23": [4.84, 11.61, 3.21], "O24": [7.72, 4.66, 2.72], "O25": [6.37, 2.29, 3.36], "O26": [4.58, 11.33, 9.63], "O27": [5.67, 8.5, 7.51], "O28": [2.14, 4.3, 10.76], "O29": [10.29, 7.3, 3.62], "O30": [10.35, 7.36, 0.86], "O31": [10.05, 8.6, 7.93], "O32": [11.82, 0.86, 2.49], "O33": [3.6, 8.21, 2.86], "O34": [6.98, 10.05, 10.44], "O35": [2.9, 8.18, 7.57], "O36": [4.67, 8.63, 0.32], "O37": [9.63, 0.25, 1.19], "O38": [6.56, 9.25, 3.88], "O39": [3.01, 2.3, 0.75], "O40": [5.58, 5.67, 7.06], "O41": [5.93, 11.35, 5.8], "O42": [8.91, 8.07, 10.22], "O43": [6.93, 10.94, 1.59], "O44": [7.34, 8.33, 0.96], "O45": [5.19, 3.94, 1.49], "O46": [10.16, 10.73, 6.66], "O47": [1.02, 9.2, 9.26], "O48": [8.82, 2.9, 9.76], "O49": [11.47, 10.47, 4.43], "O50": [7.74, 7.01, 8.02], "O51": [1.34, 2.24, 2.89], "O52": [12.22, 9.39, 1.2], "O53": [3.96, 9.32, 5.34], "O54": [3.1, 5.12, 8.42], "O55": [9.08, 9.53, 2.62], "O56": [1.91, 1.06, 9.57], "O57": [4.04, 6.66, 5.15], "O58": [2.25, 2.69, 7.28], "O59": [9.95, 11.22, 9.35], "O60": [6.67, 5.86, 0.29], "O61": [8.89, 8.91, 5.25], "O62": [5.78, 4.79, 4.5], "O63": [1.53, 4.6, 1.81], "O64": [11.48, 7.15, 9.66], "O65": [12.71, 0.88, 6.87], "O66": [0.73, 7.44, 10.99], "O67": [10.93, 4.95, 2.21], "Te68": [3.86, 4.52, 10.01], "Te69": [11.04, 2.03, 6.73], "Te70": [0.45, 0.61, 3.63], "Te71": [7.11, 2.78, 10.92], "Te72": [6.55, 11.16, 3.78], "Te73": [8.9, 10.4, 8.1], "Te74": [4.1, 9.6, 7.18], "Te75": [10.44, 2.04, 10.33], "Te76": [5.58, 5.74, 1.83], "Te77": [5.58, 11.17, 11.2], "Te78": [6.41, 1.03, 6.96], "Te79": [9.97, 0.86, 2.95], "Te80": [11.49, 6.75, 2.25], "Te81": [1.1, 4.16, 7.5], "Te82": [0.91, 10.87, 0.69], "Te83": [8.3, 8.12, 3.68], "Te84": [2.99, 7.88, 0.73], "Te85": [4.61, 2.18, 2.3], "Te86": [9.21, 4.03, 1.27], "Te87": [3.28, 1.3, 8.41], "Te88": [4.22, 4.83, 5.76], "Te89": [11.85, 8.58, 10.97], "Te90": [7.32, 3.64, 4.33], "Te91": [8.41, 10.08, 0.89], "Te92": [2.71, 7.94, 4.46], "Te93": [1.26, 2.94, 0.89], "Te94": [0.41, 11.0, 7.84], "Te95": [10.24, 5.22, 5.53], "Te96": [9.75, 6.88, 8.78], "Te97": [1.85, 7.46, 9.15], "Te98": [1.41, 4.57, 3.79], "Te99": [6.65, 7.13, 6.54], "Te100": [11.05, 9.24, 5.81], "Te101": [7.05, 8.03, 10.84], "S102": [2.31, -0.44, 7.22]}}, "gap_in_hse06_ev": 3.91, "gap_in_r2scan_ev": 3.1, "levels": [{"charges": "+2/+1", "above_valence_edge_in_hse06_ev": 1.85, "below_conduction_edge_in_hse06_ev": 2.06, "above_valence_edge_in_r2scan_ev": 1.28}, {"charges": "+1/0", "above_valence_edge_in_hse06_ev": 0.76, "below_conduction_edge_in_hse06_ev": 3.14, "above_valence_edge_in_r2scan_ev": 0.36}, {"charges": "0/−1", "above_valence_edge_in_hse06_ev": 3.27, "below_conduction_edge_in_hse06_ev": 0.64, "above_valence_edge_in_r2scan_ev": 2.62}, {"charges": "+2/0", "above_valence_edge_in_hse06_ev": 1.31, "below_conduction_edge_in_hse06_ev": 2.6, "above_valence_edge_in_r2scan_ev": 0.82}], "vertical_levels": [{"from_charge": "+2", "to_charge": "+1", "above_valence_edge_in_hse06_ev": 3.18, "below_conduction_edge_in_hse06_ev": 0.73}, {"from_charge": "+1", "to_charge": "+2", "above_valence_edge_in_hse06_ev": 0.29, "below_conduction_edge_in_hse06_ev": 3.62}, {"from_charge": "+1", "to_charge": "0", "above_valence_edge_in_hse06_ev": 2.0, "below_conduction_edge_in_hse06_ev": 1.91}, {"from_charge": "0", "to_charge": "+1", "above_valence_edge_in_hse06_ev": -0.05, "below_conduction_edge_in_hse06_ev": 3.96, "notes_on_hse06": ["Here it lies within the valence band."]}, {"from_charge": "−1", "to_charge": "0", "above_valence_edge_in_hse06_ev": 1.55, "below_conduction_edge_in_hse06_ev": 2.35}], "u_by_charge_in_hse06_ev": {"+1": -1.08, "0": 2.51}, "states_in_hse06": [{"charge": "+2", "unpaired_electrons": 0, "carriers": "on or beside the defect", "lowest_of_the_charges_tried_at_fermi_levels": "below 1.31 eV", "formation_energy_in_r2scan_ev": 0.36, "correction_included_in_hse06_ev": 0.28, "bonds_of_the_added_S": "Te at 2.44, Te at 2.46 Å", "trapped_pairs": [{"what": "two holes, on a Te that five or six short bonds show to be hexavalent", "mainly_on": [{"atom": "Te70", "from_the_added_atom_angstrom": 2.5, "bonds": "O at 1.90, O at 1.90, O at 1.91, O at 1.96, O at 1.98, S at 2.46 Å"}]}], "other_minima": [{"uncorrected_energy_over_this_in_hse06_ev": 0.08, "unpaired_electrons": 0}], "unpaired_electrons_tried_in_either_method": [0, 2], "starts": {"HSE06": 2, "r²SCAN": 23}, "largest_force_ev_per_angstrom": 0.029, "relaxed_positions_of_atoms_that_moved_over_0.15_angstrom": {"O1": [10.81, 6.37, 6.77], "O2": [3.34, 7.05, 10.0], "O3": [12.49, 3.31, 6.63], "O6": [-0.13, 9.64, 6.73], "O7": [3.22, 10.24, 12.21], "O9": [11.53, 1.59, 4.96], "O11": [6.22, 2.88, 6.13], "O12": [9.81, 2.82, 2.57], "O14": [8.04, 0.91, 7.06], "O16": [4.22, 3.0, 9.31], "O17": [11.16, 3.05, 8.81], "O19": [1.34, 11.01, 2.71], "O21": [1.89, 4.99, 6.03], "O22": [5.52, 1.39, 0.85], "O26": [5.28, 12.55, 8.2], "O27": [5.73, 8.62, 7.45], "O28": [2.24, 4.41, 10.83], "O29": [10.09, 7.29, 3.68], "O30": [10.19, 7.85, 1.03], "O31": [9.92, 8.69, 7.86], "O32": [11.71, 0.76, 2.44], "O34": [7.09, 9.96, 10.39], "O35": [2.94, 8.45, 7.44], "O36": [4.81, 8.48, 0.35], "O37": [9.54, 0.23, 1.01], "O38": [6.4, 9.14, 3.69], "O39": [2.98, 2.12, 0.8], "O41": [5.86, 10.91, 5.85], "O42": [8.95, 7.91, 10.22], "O43": [6.96, 10.73, 1.27], "O44": [7.39, 8.16, 0.89], "O46": [9.92, 10.86, 6.58], "O47": [1.32, 8.95, 9.68], "O48": [8.73, 2.96, 9.9], "O49": [11.77, 10.51, 4.68], "O51": [1.23, 2.13, 2.96], "O52": [12.49, 9.45, 1.2], "O53": [4.07, 9.17, 5.12], "O54": [2.93, 5.17, 8.29], "O55": [8.89, 9.58, 2.71], "O56": [2.75, 0.48, 8.43], "O58": [1.67, 2.82, 8.19], "O59": [9.67, 11.45, 9.34], "O60": [6.6, 5.77, 0.19], "O61": [8.58, 8.8, 5.33], "O63": [1.62, 4.49, 1.88], "O64": [11.55, 7.31, 9.56], "O65": [12.33, 0.76, 7.92], "O66": [0.29, 7.22, 11.43], "O67": [10.82, 5.15, 2.06], "Te68": [3.81, 4.89, 9.92], "Te69": [11.02, 2.12, 6.91], "Te70": [0.3, 0.61, 3.59], "Te71": [7.09, 2.8, 11.12], "Te72": [6.44, 10.95, 4.04], "Te73": [8.66, 10.7, 8.05], "Te74": [4.47, 9.87, 6.79], "Te77": [6.06, 11.12, 11.5], "Te78": [6.8, 2.16, 7.73], "Te79": [9.84, 0.9, 2.69], "Te80": [11.41, 6.95, 2.18], "Te81": [0.91, 4.39, 7.55], "Te82": [1.17, 10.89, 0.81], "Te84": [3.13, 7.87, 0.87], "Te85": [4.65, 2.03, 2.42], "Te87": [3.5, 2.05, 7.81], "Te89": [12.04, 8.6, 10.97], "Te91": [8.6, 9.71, 0.84], "Te94": [0.99, 11.03, 7.58], "Te97": [2.02, 7.46, 8.72], "Te100": [10.9, 9.3, 6.05], "Te101": [7.08, 7.89, 10.76], "S102": [2.07, 0.34, 5.27]}}, {"charge": "+1", "unpaired_electrons": 1, "carriers": "on or beside the defect", "formation_energy_in_r2scan_ev": 1.65, "correction_included_in_hse06_ev": 0.12, "bonds_of_the_added_S": "Te at 2.37, Te at 2.85 Å", "atoms_with_most_spin": [{"atom": "S102", "spin": 0.31}, {"atom": "Te70", "spin": 0.18, "from_the_added_atom_angstrom": 2.9, "bonds": "O at 1.95, O at 1.98, O at 2.00, O at 2.03, O at 2.07, S at 2.85 Å"}, {"atom": "O9", "spin": 0.12, "from_the_added_atom_angstrom": 4.1, "bonds": "Te at 2.00, Te at 2.03 Å"}, {"atom": "O49", "spin": 0.12, "from_the_added_atom_angstrom": 4.0, "bonds": "Te at 1.95, Te at 2.07 Å"}], "other_minima": [{"uncorrected_energy_over_this_in_hse06_ev": 0.05, "unpaired_electrons": 1}], "unpaired_electrons_tried_in_either_method": [1], "starts": {"HSE06": 2, "r²SCAN": 26}, "largest_force_ev_per_angstrom": 0.042, "relaxed_positions_of_atoms_that_moved_over_0.15_angstrom": {"O1": [10.81, 6.36, 6.77], "O2": [3.38, 7.05, 9.98], "O6": [-0.02, 9.71, 6.41], "O7": [3.25, 10.25, 12.22], "O12": [9.76, 2.83, 2.59], "O14": [8.05, 0.86, 7.14], "O16": [4.18, 2.95, 9.34], "O17": [11.22, 3.04, 8.83], "O19": [1.32, 11.03, 2.69], "O21": [1.87, 4.97, 6.04], "O22": [5.52, 1.41, 0.83], "O26": [5.25, 12.48, 8.24], "O28": [2.25, 4.42, 10.84], "O29": [10.09, 7.3, 3.67], "O30": [10.21, 7.87, 1.03], "O34": [7.12, 9.97, 10.39], "O35": [2.91, 8.48, 7.44], "O36": [4.84, 8.52, 0.36], "O38": [6.41, 9.16, 3.65], "O39": [3.0, 2.16, 0.83], "O41": [5.88, 10.91, 5.86], "O42": [8.99, 7.91, 10.24], "O43": [6.99, 10.76, 1.26], "O44": [7.42, 8.19, 0.91], "O46": [9.93, 10.87, 6.59], "O47": [1.35, 8.93, 9.69], "O48": [8.73, 3.01, 9.87], "O52": [12.51, 9.46, 1.18], "O53": [4.2, 9.08, 5.16], "O54": [2.94, 5.14, 8.29], "O55": [8.9, 9.58, 2.71], "O56": [2.68, 0.46, 8.57], "O58": [1.61, 2.8, 8.16], "O59": [9.78, 11.37, 9.36], "O61": [8.58, 8.86, 5.3], "O64": [11.59, 7.3, 9.56], "O65": [12.41, 0.81, 7.51], "O66": [0.3, 7.21, 11.44], "O67": [10.83, 5.15, 2.07], "Te68": [3.82, 4.87, 9.92], "Te70": [0.3, 0.68, 3.61], "Te71": [7.09, 2.81, 11.1], "Te72": [6.45, 10.97, 4.05], "Te73": [8.74, 10.6, 8.1], "Te74": [4.49, 9.88, 6.82], "Te75": [10.41, 2.2, 10.27], "Te76": [5.67, 5.61, 1.84], "Te77": [6.09, 11.12, 11.49], "Te78": [6.78, 2.09, 7.73], "Te79": [9.9, 0.9, 2.76], "Te80": [11.42, 6.95, 2.19], "Te81": [0.85, 4.37, 7.53], "Te82": [1.19, 10.9, 0.8], "Te84": [3.17, 7.88, 0.89], "Te85": [4.66, 2.05, 2.4], "Te87": [3.45, 1.97, 7.85], "Te89": [12.08, 8.61, 10.97], "Te91": [8.64, 9.76, 0.85], "Te94": [0.98, 11.01, 7.52], "Te95": [10.19, 5.29, 5.4], "Te96": [9.86, 7.0, 8.7], "Te97": [2.05, 7.44, 8.72], "Te100": [10.89, 9.36, 5.87], "Te101": [7.13, 7.89, 10.79], "S102": [2.42, 0.09, 5.43]}}, {"charge": "0", "unpaired_electrons": 0, "lowest_of_the_charges_tried_at_fermi_levels": "above 1.31 eV and below 3.27 eV", "formation_energy_in_r2scan_ev": 2.01, "bonds_of_the_added_S": "Te at 2.33, Te at 2.73 Å", "other_minima": [{"uncorrected_energy_over_this_in_hse06_ev": 0.37, "unpaired_electrons": 0}], "unpaired_electrons_tried_in_either_method": [0], "starts": {"HSE06": 2, "r²SCAN": 18}, "largest_force_ev_per_angstrom": 0.031, "relaxed_positions_of_atoms_that_moved_over_0.15_angstrom": {"O1": [10.75, 6.33, 6.7], "O2": [3.41, 7.11, 9.99], "O4": [8.32, 5.64, 5.29], "O6": [-0.08, 9.91, 5.96], "O7": [3.32, 10.3, 12.12], "O8": [7.19, 0.99, 10.34], "O9": [11.2, 1.82, 4.8], "O14": [8.06, 0.86, 7.2], "O16": [4.17, 3.01, 9.29], "O17": [11.3, 2.89, 8.88], "O19": [1.39, 11.19, 2.51], "O21": [1.81, 4.96, 6.03], "O22": [5.5, 1.38, 0.83], "O24": [7.54, 4.61, 2.72], "O26": [5.25, 12.46, 8.3], "O28": [2.27, 4.53, 10.79], "O29": [10.0, 7.2, 3.58], "O30": [10.26, 7.99, 1.01], "O31": [9.92, 8.7, 7.8], "O32": [11.75, 1.01, 2.44], "O34": [7.16, 9.93, 10.38], "O35": [2.87, 8.43, 7.4], "O36": [4.91, 8.56, 0.4], "O37": [9.66, 0.02, 1.27], "O38": [6.39, 9.12, 3.68], "O41": [5.91, 10.85, 5.93], "O42": [9.02, 7.91, 10.22], "O43": [6.98, 10.74, 1.28], "O44": [7.48, 8.16, 0.93], "O46": [9.82, 10.85, 6.5], "O47": [1.39, 9.03, 9.64], "O48": [8.76, 3.01, 9.85], "O49": [10.92, 10.62, 4.16], "O50": [7.79, 6.79, 8.07], "O52": [12.58, 9.59, 1.06], "O53": [4.34, 8.97, 5.27], "O54": [2.95, 5.24, 8.25], "O55": [8.82, 9.48, 2.74], "O56": [2.64, 0.48, 8.72], "O58": [1.59, 2.84, 8.11], "O59": [9.95, 11.35, 9.25], "O61": [8.59, 8.81, 5.25], "O63": [1.67, 4.69, 1.85], "O64": [11.64, 7.46, 9.49], "O66": [0.33, 7.33, 11.4], "O67": [10.95, 5.19, 1.93], "Te68": [3.86, 4.92, 9.85], "Te70": [0.42, 0.8, 3.5], "Te71": [7.13, 2.77, 11.1], "Te72": [6.43, 10.93, 4.1], "Te73": [8.77, 10.59, 8.11], "Te74": [4.52, 9.83, 6.94], "Te76": [5.73, 5.57, 1.88], "Te77": [6.1, 11.07, 11.48], "Te78": [6.75, 2.08, 7.76], "Te80": [11.42, 7.0, 2.14], "Te81": [0.76, 4.36, 7.5], "Te82": [1.31, 11.01, 0.62], "Te83": [8.12, 7.94, 3.66], "Te84": [3.25, 7.88, 0.92], "Te85": [4.64, 2.03, 2.38], "Te87": [3.41, 1.9, 7.89], "Te89": [12.13, 8.75, 10.94], "Te91": [8.68, 9.8, 0.9], "Te93": [1.37, 3.14, 0.8], "Te94": [0.88, 10.99, 7.23], "Te95": [10.14, 5.19, 5.38], "Te96": [9.91, 7.02, 8.68], "Te97": [2.04, 7.45, 8.75], "Te100": [10.68, 9.37, 5.62], "Te101": [7.18, 7.85, 10.83], "S102": [2.69, -0.12, 5.5]}}, {"charge": "−1", "unpaired_electrons": 1, "carriers": "on or beside the defect", "lowest_of_the_charges_tried_at_fermi_levels": "above 3.27 eV", "formation_energy_in_r2scan_ev": 4.62, "correction_included_in_hse06_ev": -0.04, "bonds_of_the_added_S": "Te at 2.60, Te at 2.71, Te at 2.85 Å", "atoms_with_most_spin": [{"atom": "Te94", "spin": 0.51, "from_the_added_atom_angstrom": 2.8, "bonds": "O at 1.90, O at 1.96, S at 2.85 Å"}, {"atom": "S102", "spin": 0.29}], "unpaired_electrons_tried_in_either_method": [1], "starts": {"HSE06": 1, "r²SCAN": 14}, "largest_force_ev_per_angstrom": 0.037, "relaxed_positions_of_atoms_that_moved_over_0.15_angstrom": {"O1": [10.67, 6.31, 6.68], "O2": [3.49, 7.58, 10.14], "O3": [12.21, 3.55, 6.59], "O4": [8.36, 5.55, 5.15], "O6": [-0.24, 9.91, 6.2], "O7": [3.23, 10.27, 11.9], "O8": [7.15, 0.97, 10.36], "O11": [6.14, 2.8, 6.18], "O12": [9.75, 2.99, 2.77], "O13": [8.01, 2.4, 0.87], "O14": [8.01, 0.92, 7.19], "O16": [4.26, 2.95, 9.29], "O17": [11.34, 2.8, 8.94], "O19": [1.43, 11.09, 2.47], "O22": [5.51, 1.37, 0.85], "O24": [7.41, 4.62, 2.66], "O25": [6.23, 2.21, 3.46], "O26": [5.22, 12.4, 8.24], "O29": [10.01, 7.12, 3.52], "O30": [10.2, 7.94, 0.96], "O31": [9.84, 8.67, 7.74], "O34": [7.09, 9.93, 10.4], "O35": [2.89, 8.47, 7.43], "O36": [4.87, 8.51, 0.4], "O37": [9.72, -0.13, 1.34], "O38": [6.39, 9.04, 3.7], "O39": [2.93, 2.12, 0.76], "O41": [5.94, 10.86, 5.87], "O42": [8.94, 7.92, 10.16], "O43": [6.99, 10.72, 1.3], "O44": [7.44, 8.13, 0.9], "O45": [5.08, 3.78, 1.48], "O46": [9.67, 10.82, 6.47], "O47": [1.23, 9.18, 9.51], "O49": [10.87, 10.54, 4.21], "O50": [7.78, 6.77, 8.0], "O52": [12.47, 9.64, 1.0], "O53": [4.23, 9.07, 5.21], "O54": [2.95, 5.3, 8.44], "O55": [8.81, 9.39, 2.75], "O56": [2.6, 0.51, 8.75], "O58": [1.61, 2.87, 8.07], "O59": [9.83, 11.4, 9.24], "O61": [8.57, 8.64, 5.28], "O63": [1.67, 4.57, 1.88], "O64": [11.57, 7.46, 9.43], "O65": [12.76, 1.04, 6.83], "O66": [0.33, 7.41, 11.3], "O67": [11.05, 5.21, 1.82], "Te68": [3.86, 4.67, 9.93], "Te71": [7.15, 2.75, 11.14], "Te72": [6.44, 10.87, 4.04], "Te73": [8.61, 10.69, 8.1], "Te74": [4.43, 9.96, 6.85], "Te76": [5.58, 5.55, 1.84], "Te77": [6.08, 11.07, 11.55], "Te78": [6.67, 2.11, 7.8], "Te79": [10.04, 0.53, 3.11], "Te80": [11.43, 7.02, 2.08], "Te81": [0.76, 4.4, 7.54], "Te82": [1.25, 11.0, 0.57], "Te83": [8.13, 7.82, 3.65], "Te84": [3.15, 7.82, 0.73], "Te85": [4.61, 1.97, 2.41], "Te86": [9.38, 4.04, 1.33], "Te87": [3.37, 1.79, 7.72], "Te89": [12.03, 8.78, 10.85], "Te91": [8.69, 9.74, 0.9], "Te94": [0.65, 11.04, 7.54], "Te95": [10.18, 5.12, 5.34], "Te96": [9.82, 6.98, 8.65], "Te97": [2.12, 7.58, 8.86], "Te100": [10.61, 9.26, 5.81], "Te101": [7.1, 7.87, 10.82], "S102": [2.88, 0.19, 5.58]}}]}